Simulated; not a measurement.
{"formula": "Na2SnTeO6", "space_group": "P2_1/c", "property": "Seebeck coefficient against doping and temperature", "of": {"carriers": "electrons"}, "method": {"name": "Boltzmann equation at a constant relaxation time, on HSE06's bands with spin–orbit coupling, as our own script fitted them to its levels and r²SCAN's", "program": "The DFT code and BoltzTraP2 26.3.1", "known_error": "In our only tests with gaps over 1 eV in r²SCAN, on three oxides and TiCoSb, whose gaps reach 2.2 eV, it fell short of all 14 measured coefficients, typically by a third."}, "notes": ["BoltzTraP2 interpolated the bands from 203 k-points that symmetry leaves distinct, and misses further points near the edges by about 1 meV.", "Each mass is that of one parabolic band with as many electrons and the same conductivity or Seebeck coefficient.", "The values without an axis are for grains of all orientations side by side. In so low a symmetry the axes are the conductivity's principal ones, which are found anew at each doping and temperature.", "While one sign of carrier conducts, the coefficient depends on how the relaxation time changes with energy, and not on its length. The second set of values has scattering in proportion to the density of states, which in doped crystals missed measurements by more, nearly always falling short, and sometimes had the wrong sign.", "The highest power factor is sought among the dopings of 10¹⁷ to 10²¹ per cm³ that give the coefficient the carriers' own sign, and leave the Fermi level within 0.5 eV of the gap.", "Doping only moves the Fermi level in the static crystal's bands, which is crude at 10²¹ per cm³. Phonon drag and polarons are left out, and whether the crystal can be so doped or so heated isn't calculated.", "The remaining notes are on the crystal's structure and ground state.", "A real form can lie above another if it is made at high pressure or temperature. DFT can also misrank two forms, as r²SCAN puts rutile above anatase, and hcp Co above bcc.", "The gap of an oxide of Zn, Cd, In or tetravalent Sn in r²SCAN is often half the real one."], "caution": "Some of these results are doubtful; see the notes after them.", "structure": {"cell": {"a": 5.405, "b": 5.483, "c": 9.41, "beta": 125.07}, "sites": [["Na", "4e", 0.2406, 0.0409, 0.7498], ["Sn", "2a", 0, 0, 0], ["Te", "2d", 0.5, 0, 0.5], ["O", "4e", 0.1664, 0.1966, 0.4547], ["O", "4e", 0.2601, 0.7131, 0.4526], ["O", "4e", 0.3487, 0.0251, 0.2589]], "relaxed_in": "r²SCAN", "starting_structure": "a measured one from the Crystallography Open Database"}, "values": {"net_doping_per_cm3": [1e+18, 1e+19, 1e+20, 1e+21], "seebeck_coefficient_microvolt_per_K": {"300 K": [-387, -197, -61, null], "600 K": [-477, -282, -113, null], "900 K": [-531, -334, -153, null]}, "seebeck_coefficient_with_scattering_by_density_of_states_microvolt_per_K": {"300 K": [-338, -156, -39, null], "600 K": [-428, -236, -78, null], "900 K": [-481, -286, -112, null]}, "seebeck_coefficient_by_axis_microvolt_per_K": {"best conducting": {"300 K": [-387, -197, -61, null], "600 K": [-477, -282, -113, null], "900 K": [-531, -334, -153, null]}, "second": {"300 K": [-386, -197, -61, null], "600 K": [-477, -282, -113, null], "900 K": [-530, -334, -153, null]}, "third": {"300 K": [-387, -197, -61, null], "600 K": [-477, -282, -112, null], "900 K": [-531, -334, -153, null]}}, "conductivity_over_relaxation_time_1e18_per_ohm_m_s": {"300 K": [0.064, 0.63, 6.1, null], "600 K": [0.062, 0.62, 6.0, null], "900 K": [0.061, 0.6, 5.9, null]}, "conductivity_over_relaxation_time_by_axis_1e18_per_ohm_m_s": {"best conducting": {"300 K": [0.069, 0.69, 6.5, null], "600 K": [0.067, 0.67, 6.5, null], "900 K": [0.066, 0.65, 6.4, null]}, "second": {"300 K": [0.064, 0.64, 6.1, null], "600 K": [0.063, 0.62, 6.0, null], "900 K": [0.061, 0.61, 5.9, null]}, "third": {"300 K": [0.058, 0.58, 5.5, null], "600 K": [0.056, 0.56, 5.4, null], "900 K": [0.055, 0.55, 5.3, null]}}, "fermi_level_above_the_conduction_band_bottom_eV": {"300 K": [-0.05, 0.02, 0.17, null], "600 K": [-0.16, -0.03, 0.16, null], "900 K": [-0.28, -0.1, 0.14, null]}, "conductivity_mass_in_electron_masses": {"300 K": [0.44, 0.44, 0.47, null], "600 K": [0.45, 0.46, 0.47, null], "900 K": [0.47, 0.47, 0.48, null]}, "seebeck_mass_in_electron_masses": {"300 K": [0.43, 0.44, 0.44, null], "600 K": [0.44, 0.44, 0.45, null], "900 K": [0.45, 0.45, 0.45, null]}, "highest_power_factor_over_relaxation_time_1e10_W_per_m_K2_s": {"300 K": 2.7, "600 K": 7.7, "900 K": 14}, "doping_at_that_power_factor_per_cm3": {"300 K": 3e+19, "600 K": 7e+19, "900 K": 1e+20}, "seebeck_coefficient_at_that_power_factor_microvolt_per_K": {"300 K": -130, "600 K": -132, "900 K": -133}, "gap_of_these_bands_eV": 3.0}, "ground_state": {"method": "r²SCAN", "program": "dft", "energy_above_hull_meV_per_atom": 43, "magnetic_order": "none"}, "notes_on_the_results": {"notes": ["The bands are r²SCAN's, corrected by a fit to HSE06's own levels at 38 k-points. Near the edges the fit misses a point that is left out of it by about 4 meV, on average.", "The bands have a gap of 3.00 eV, against a gap of 2.08 eV in r²SCAN with spin–orbit coupling.", "Within 0.3 eV of their bottom, the conduction bands have minima at Γ (one valley).", "A null Seebeck coefficient at one doping is where the Fermi level would lie over 0.5 eV beyond the gap, which wasn't calculated.", "The remaining notes are on the crystal's structure and ground state.", "The crystal lies 43 meV per atom above another structure of this formula, one from our own calculations in space group R3."]}, "run_times": {"this_property": ["r²SCAN+SOC single point with band energies, 6 runs (20 atoms, 36 k-points): from 13 s (bands at 8 k-points) to 34 s (bands at 57 k-points) on 16 vCPUs (AMD EPYC), summing to 2.4 min.", "Gaussian-process model of a hybrid's correction to the bands, 3 runs: 2 s each on 4 vCPUs (AMD EPYC), summing to 6 s.", "HSE06+SOC single point with band energies, 3 runs (20 atoms, 18 k-points, light settings): from 1.7 min (bands at 12 k-points) to 1.8 min (bands at 9 k-points) on 16 vCPUs (AMD EPYC), summing to 5.3 min.", "BoltzTraP2, band interpolation and Boltzmann transport (20 atoms, 15 bands, 203 irreducible k-points): 6 s on 4 vCPUs (AMD EPYC).", "BoltzTraP2, band interpolation and search for valleys (20 atoms, 15 bands, 203 irreducible k-points): 3 s on 4 vCPUs (AMD EPYC).", "Together these used 2.1 vCPU-hours."]}}